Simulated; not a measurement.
{"formula": "La2RhAg", "space_group": "R3m", "property": "relaxed structure and formation energy", "method": {"name": "r²SCAN", "program": "dft", "known_error": "On alloys and other crystals with few anions or none in our tests, it missed measured formation enthalpies by 0.05 eV per atom and volumes by 1.5% on average. Its competing phases and elements may have used any of our builds. Put on one zero, their energies agreed within 0.13 meV per atom in nine of ten, but about one magnetic run in fifty ended in another state."}, "notes": ["A learned potential took the relaxation's first steps, and DFT finished it. No distortion of lower symmetry was looked for, except any that an order of spins or orbitals brings, so the crystal may be unstable against one.", "The hull is built from a list of measured and predicted phases of these elements, in the same method. Most of those were relaxed by a learned potential and then loosely by DFT, which in a few left the potential's cell as it was.", "In our tests the cohesive energies of 22 transition metals missed by 0.4 eV per atom on average, and a compound carries its elements' errors in proportion.", "The states at the Fermi level are averaged over about 0.1 eV.", "A label such as La1 counts that element's sites, in the structure's order.", "The formation energy is relative to double hcp La, fcc Rh and fcc Ag."], "structure": {"cell": {"a": 4.193, "c": 22.605}, "sites": [["La", "3a", 0, 0, 0], ["La", "3a", 0, 0, 0.1943], ["Rh", "3a", 0, 0, 0.5962], ["Ag", "3a", 0, 0, 0.4318]], "relaxed_in": "r²SCAN", "before_relaxation": {"source": "a calculated one from the Alexandria database", "space_group": "R3m", "cell": {"a": 4.198, "c": 22.757}, "sites": [["La", "3a", 0, 0, 0], ["La", "3a", 0, 0, 0.194], ["Rh", "3a", 0, 0, 0.5966], ["Ag", "3a", 0, 0, 0.4313]]}}, "values": {"formation_energy_eV_per_atom": -0.5, "energy_above_hull_meV_per_atom": 65, "cohesive_energy_eV_per_atom": 4.54, "band_gap_eV": 0.0, "states_at_fermi_level_per_eV_per_atom": 0.48, "unenhanced_sommerfeld_coefficient_mJ_per_K2_per_mol_of_atoms": 1.14, "density_g_per_cm3": 7.07, "volume_Å3_per_atom": 28.68, "magnetic_order": "none", "dimensions_of_bonding": 3, "is_polar": true, "nearest_neighbours_Å": {"La–Rh": 2.87, "La–Ag": 3.25}, "neighbours": {"La1": "3 Rh at 2.90 Å and 3 Ag at 3.29 Å", "La2": "3 Rh at 2.87 Å and 3 Ag at 3.25 Å", "Rh": "6 La (3 at 2.87 and 3 at 2.90 Å) [octahedron, angles 87 to 94°]", "Ag": "6 La (3 at 3.25 and 3 at 3.29 Å)"}, "shortest_distances_of_other_pairs_Å": {"Rh–Ag": 3.72, "La–La": 3.97}, "lowest_mixture_of_other_formulas": [{"formula": "LaAg2", "space_group": "Imma", "share_of_atoms": 0.375, "formation_energy_eV_per_atom": -0.3, "structure_is_from": "the Materials Project"}, {"formula": "La5Rh3", "space_group": "P-1", "share_of_atoms": 0.333, "formation_energy_eV_per_atom": -0.67, "structure_is_from": "Alexandria"}, {"formula": "La4Rh3", "space_group": "I-43d", "share_of_atoms": 0.292, "formation_energy_eV_per_atom": -0.736, "structure_is_from": "the Materials Project"}], "energy_above_that_mixture_meV_per_atom": 50}, "notes_on_the_results": {"notes": ["The crystal lies 65 meV per atom above another structure of this formula, one built by analogy with a form of La₂CoAg, in space group P2_1/m. That structure has a formation energy of −0.565 eV per atom and 26.7 Å³ per atom, and is listed with 8 atoms in its primitive cell. On its own mesh of k-points, that structure's gap is zero in r²SCAN.", "No lower state came from starting with parallel spins."]}, "run_times": {"relaxation_and_ground_state": ["The learned potential PET-MAD, first guess at the structure, which DFT may not use (4 atoms): 9 s on 4 vCPUs (AMD EPYC).", "r²SCAN single point, 4 runs (4 atoms): from 7 s (338 k-points, spin-polarised, light settings) to 14 s (100 k-points, spin-polarised) on 4 vCPUs, summing to 40 s.", "r²SCAN relaxation (4 atoms, 392 k-points, 5 steps): 10 s on 4 vCPUs (AMD EPYC).", "r²SCAN relaxation (4 atoms, 2,048 k-points, 5 steps): 20 s on 16 vCPUs (Intel Xeon).", "r²SCAN single point with band energies (4 atoms, 400 k-points, bands at 213 k-points): 24 s on 4 vCPUs (Intel Xeon).", "Together these used 11 vCPU-minutes."]}}